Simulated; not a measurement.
{"formula": "CoAl4B2O10", "space_group": "P2_1/c", "property": "electric field gradients and quadrupole couplings", "method": {"name": "r²SCAN+U (U = 2.3 eV on Co)", "program": "dft", "known_error": "In our tests on 74 crystals, none a known magnet or with a U, 83 quadrupole couplings lay typically 10% from the measured ones, but small ones can be far off, and in four salts with nearly degenerate d orbitals Fe's Mössbauer splittings were mostly 1.6 to 3 times too large."}, "notes": ["The gradients are for atoms at rest. Vzz is the tensor's principal value of largest size. A coupling is the size of eQVzz/h, for the isotope's tabulated quadrupole moment Q (Stone, IAEA, INDC(NDS)-0833, 2021). A site's number counts its element's sites in the structure's order.", "The gradients are those of the magnetic state, whose order, uneven filling of the orbitals or slight distortion can give a site a gradient or an asymmetry that the structure's symmetry forbids. Where it makes a site's atoms differ, the largest is given. An NQR line leaves out the hyperfine field of that order, which would split it.", "The remaining notes are on the crystal's structure and ground state.", "The measured crystal that matches it was made under high pressure, and may be only metastable at normal pressure.", "In our tests on oxides, the gap in r²SCAN with a U missed measured ones by 0.5 eV on average, and was about as often too wide as too narrow.", "r²SCAN+U can choose the wrong magnetic order, or give one to a crystal that really has none."], "caution": "Some of these results are doubtful; see the notes after them.", "structure": {"cell": {"a": 7.196, "b": 4.361, "c": 9.524, "beta": 108.32}, "sites": [["Co", "2a", 0, 0, 0], ["Al", "4e", 0.2036, 0.0206, 0.3319], ["Al", "4e", 0.425, 0.0048, 0.1087], ["B", "4e", 0.2093, 0.5706, 0.1492], ["O", "4e", 0.0412, 0.7078, 0.1852], ["O", "4e", 0.2127, 0.6985, 0.0046], ["O", "4e", 0.2192, 0.241, 0.156], ["O", "4e", 0.3799, 0.7424, 0.2575], ["O", "4e", 0.3869, 0.215, 0.9386]], "relaxed_in": "r²SCAN+U (U = 2.3 eV on Co)", "starting_structure": "a measured one from the Crystallography Open Database"}, "values": {"sites": {"Co": {"Vzz_1e21_V_per_m2": -9.98, "asymmetry": 0.99, "isotope": "59Co", "quadrupole_coupling_size_MHz": 101, "highest_NQR_line_MHz": 19.4}, "Al1": {"Vzz_1e21_V_per_m2": -1.55, "asymmetry": 0.92, "Vzz_axis": "towards a neighbouring O", "isotope": "27Al", "quadrupole_coupling_size_MHz": 5.5, "highest_NQR_line_MHz": 1.47}, "Al2": {"Vzz_1e21_V_per_m2": 1.76, "asymmetry": 0.46, "Vzz_axis": "at 89° to its shortest bond (to O)", "isotope": "27Al", "quadrupole_coupling_size_MHz": 6.23, "highest_NQR_line_MHz": 1.8}, "B": {"Vzz_1e21_V_per_m2": 0.42, "asymmetry": 0.8, "isotope": "11B", "quadrupole_coupling_size_MHz": 0.416, "highest_NQR_line_MHz": 0.229}, "O1": {"Vzz_1e21_V_per_m2": 5.18, "asymmetry": 0.55, "isotope": "17O", "quadrupole_coupling_size_MHz": 3.2, "highest_NQR_line_MHz": 0.913}, "O2": {"Vzz_1e21_V_per_m2": 5.59, "asymmetry": 0.55, "isotope": "17O", "quadrupole_coupling_size_MHz": 3.46, "highest_NQR_line_MHz": 0.986}, "O3": {"Vzz_1e21_V_per_m2": 6.48, "asymmetry": 0.2, "isotope": "17O", "quadrupole_coupling_size_MHz": 4.01, "highest_NQR_line_MHz": 1.19}, "O4": {"Vzz_1e21_V_per_m2": 4.47, "asymmetry": 0.31, "isotope": "17O", "quadrupole_coupling_size_MHz": 2.77, "highest_NQR_line_MHz": 0.815}, "O5": {"Vzz_1e21_V_per_m2": -5.45, "asymmetry": 0.56, "isotope": "17O", "quadrupole_coupling_size_MHz": 3.37, "highest_NQR_line_MHz": 0.959}}}, "ground_state": {"method": "r²SCAN+U", "program": "dft", "energy_above_hull_meV_per_atom": 14, "magnetic_order": "ferromagnetic", "kind_of_order_is_decided_in_this_method": false}, "notes_on_the_results": {"notes": ["By Löwdin's projections, Al1's p orbital along the axis of Vzz holds 0.42 electrons, and the two across it 0.40 each on average; Al2's p orbital along the axis of Vzz holds 0.41 electrons, and the two across it 0.41 each on average. These counts move charge from anions to cations, so they compare only between sites with like neighbours, and to about 0.03 electron. In our tests an imbalance of under 0.2 electron followed the gradient poorly.", "Where the asymmetry is near 1, Vzz's sign and axis say little.", "The remaining notes are on the crystal's structure and ground state.", "The magnetic order is undecided, since the lowest states are too close to rank with confidence.", "The gap depends on the order: in r²SCAN+U and on the same k-points, another state, with opposed spins and no net moment, has a gap that is 0.09 eV wider.", "The electrons with a U may settle in several states, and this is the lowest that a search found in this cell."]}, "run_times": {"this_property": ["r²SCAN+U single point with electric field gradients (34 atoms, 150 k-points, spin-polarised): 44 s on 16 vCPUs (AMD EPYC).", "r²SCAN+U single point (34 atoms, 150 k-points, spin-polarised): 49 s on 16 vCPUs (AMD EPYC).", "Together these used 25 vCPU-minutes."]}}